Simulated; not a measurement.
{"fragment": "Cp", "formula": "C5H5", "abbreviations": {"Cp": "cyclopentadienyl, C5H5"}, "face": "CoSi₂(111)", "about": "Part of a network of reactions for the thermal atomic layer deposition of CoSi2 on itself. The slab was cut from the crystal at rev-vdW-DF2's lattice (a = 5.349 Å), and is 10.7 Å thick, with its lowest 50% of atoms held and Si outermost. In rev-vdW-DF2 it had the lowest surface energy of 18 endings of 9 low-index faces that aren't polar, each in its smallest cell, at chemical potentials midway between those of the film's equilibria with its two neighbouring solids. In rev-vdW-DF2's tests of this slab with Cl, CO and an adatom, a finer k-mesh than the energies' moved an energy of adsorption by up to 0.02 eV (1.6%), a wider cell (where the site was the same) by 0.01 eV (1.2%), and more held layers by 0.09 eV (7.5%), where the percentages are of those energies' mean size.", "method": "Plane-wave PAW DFT. rev-vdW-DF2 made the structures and vibrations, from starts that learned potentials proposed, and r²SCAN+rVV10, optB88-vdW and RPBE are single points on those structures. optB88-vdW is close kin to rev-vdW-DF2, so their agreement shows little, and RPBE has no dispersion, so it binds large fragments too weakly. A star marks what is adsorbed. Each fragment is alone in its cell on a clean face, where a film that grows is crowded and rough. Energies are electronic, with no zero-point energy unless they say so. The slab is Co36Si72, with its lowest 54 atoms held, in a cell of 1.12 nm² by 27.5 Å, with a dipole correction. Its k-mesh is 2×2 shifted for structures and 3×3 shifted for energies, which are extrapolated from a Gaussian smearing of 0.2 eV. Each energy had a search for lower electronic states. rev-vdW-DF2's also tested for a magnet, and the other methods have spin only where it found one. Free molecules and solids were relaxed in rev-vdW-DF2 too, in cells and meshes of their own, and each method has one cutoff for them and the slab. Atoms count as bonded within 1.22 times the sum of their covalent radii plus 0.1 Å, and hollows of different stacking aren't told apart. Wavenumbers are with the slab held still, so by the reduced mass the stretch of a bond to one of its atoms is too low, by up to about half where that atom is much the lighter.", "search": "The learned potential PET-MAD relaxed 112 starts, which were made by docking it at random sites. It then tried 96 changes to the lowest. Another learned potential relaxed 144 more starts. DFT relaxed 5 of the proposed structures.", "known_errors": ["Against 9 binding energies of H, O and small molecules on Ru, Rh and Ir, derived from measurements, the mean absolute error was 0.33 eV (29% of the mean size) in rev-vdW-DF2, 0.49 (43%) in r²SCAN+rVV10, 0.33 (29%) in optB88-vdW and 0.29 (25%) in RPBE. In rev-vdW-DF2, all of them were too strong. RPBE's error is mostly that of NH₃ and two alkanes, which it binds too weakly or not at all. In rev-vdW-DF2, 7 differences between them of over 0.2 eV (0.61 on average) were 25% off, and 100% had the right sign. So rev-vdW-DF2 missed our pass mark (0.2 eV and 25%, with differences under 50% off and 85% right in sign). Trends between faces are barely tested. No measured case had a halogen, a precursor or a large ligand, or was on Mo or a compound.", "A random 75 early fragments were searched again, about three times as hard and from another seed. In rev-vdW-DF2 that found a state over 0.1 eV lower (3% of a mean formation energy) in 6 of them, by at most 0.8 eV. The larger ones among them had had about 50 to 65 starts on PET-MAD, where later ones have 112."], "first_starts_that_became_something_else_on_PET-MAD": {"cyclo[CCHCHCHCH]* + H*": 6}, "formation_energy_eV": {"reaction": "5 CH4(g) → (Cp)* + 7.5 H2(g)", "rev-vdW-DF2": 5.4, "r²SCAN+rVV10": 5.9, "optB88-vdW": 5.47, "RPBE": 6.96, "range": "1.56 eV, 26% of their mean size (0.50 eV without RPBE)", "signs": "agree"}, "in_rev-vdW-DF2": {"bonded": "C to 1 Si; C to 1 Co and 1 Si (×2)", "bonds_to_the_slab_Å": {"C1–Si(s)": [1.97], "C7–Co(s)": [2.32], "C7–Si(s)": [2.4], "C9–Co(s)": [2.12], "C9–Si(s)": [2.4]}, "own_bonds_Å": {"C1–C3": 1.47, "C3–C5": 1.36, "C5–C7": 1.47, "C1–C9": 1.5, "C7–C9": 1.45}, "bader_charge_e": -0.66, "bader_charges_e": {"C1": -0.5, "C3": -0.03, "C5": -0.04, "C7": -0.2, "C9": -0.17}, "work_function_eV": {"clean": 5.15, "with_it": 4.47}, "d_band_centre_of_the_bonded_atoms_when_clean_eV": -1.26, "largest_move_of_a_slab_atom_Å": 0.31, "poses_and_their_eV_above_it_on_the_structures_mesh": [["C to 1 Si; C to 1 Co and 1 Si (×2)", 0.0], ["C to 1 Co and 1 Si (×2); C to 1 Si", 0.0], ["C to 1 Co; C to 1 Si (×2)", 0.12], ["C to 1 Si", 0.19]], "structure_Å": "C1 0.00 0.00 1.98; H2 -0.93 0.23 2.50; C3 0.87 -1.07 2.48; H4 0.50 -2.03 2.82; C5 2.18 -0.70 2.40; H6 3.03 -1.32 2.67; C7 2.29 0.65 1.82; H8 3.10 1.34 2.08; C9 0.93 1.13 1.63; H10 0.63 2.15 1.88; Si(s) -0.36 -0.13 0.04; Co(s) 1.64 1.05 -0.37; Si(s) 3.60 -0.09 -0.05"}, "run_times": ["a search for a fragment's poses with the learned potential PET-MAD (118 atoms): 837 s on 16 vCPUs (AMD EPYC).", "relaxations with a learned potential, and not DFT (118 atoms): 24 s on one shared H100.", "rev-vdW-DF2 relaxation of a slab, 6 runs (108 to 118 atoms): 32 to 254 s each on 16 vCPUs (AMD EPYC).", "rev-vdW-DF2 single point on a slab, with a search for lower electronic states, 3 runs (108 to 118 atoms): 19 to 438 s each on 16 vCPUs (AMD EPYC).", "r²SCAN+rVV10 single point on a slab, with a search for lower electronic states, 2 runs (108 to 118 atoms): 115 to 236 s each on 16 vCPUs (AMD EPYC).", "optB88-vdW single point on a slab, with a search for lower electronic states, 2 runs (108 to 118 atoms): 45 to 50 s each on 16 vCPUs (AMD EPYC).", "RPBE single point on a slab, with a search for lower electronic states, 2 runs (108 to 118 atoms): 34 to 55 s each on 16 vCPUs (AMD EPYC).", "rev-vdW-DF2 force constants of an adsorbate by finite differences in the DFT code, 2 runs (118 atoms): 507 to 605 s each on 16 vCPUs (AMD EPYC)."]}